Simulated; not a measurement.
{"formula": "Cs2AgBiBr6", "space_group": "Fm-3m", "property": "the gap and the moments in a hybrid functional", "method": {"name": "a hybrid functional, starting from the crystal as relaxed in r²SCAN+rVV10", "program": "dft", "settings": {"hybrid": "PBE0"}, "run_in": "PBE0", "as_run": ["The DFT code calculated the crystal as relaxed in r²SCAN+rVV10, with no atom moved, in PBE0, which has 25% exact exchange at every range, with the rest of exchange and correlation from PBE."], "in_general": "Bands and any moments are made self-consistent in the hybrid from the ground state's magnetic order, with atoms held and without spin–orbit coupling. The less a crystal screens, the more exact exchange it needs. In our tests against 125 nonmagnetic solids' measured gaps, HSE06 was mostly nearer where PBE0 gave under 5 eV, which averaged 0.5 too wide. PBE0 was nearer above. Beyond 6.5 eV both fell short. The DFT code gives the levels and the moments, and our own scripts find the band edges among them.", "caveats": ["Spin–orbit coupling, which is left out, may narrow this gap. In our tests on 266 insulators with bismuth, pooled over methods from PBE and r²SCAN to hybrids and G₀W₀, it took 0.45 eV off the gap in the median, and up to 1.7."]}, "notes": ["The DFT code calculated the crystal as relaxed in r²SCAN+rVV10, with no atom moved, in PBE0, which has 25% exact exchange at every range, with the rest of exchange and correlation from PBE."], "values": {"band_gap_by_PBE0_in_eV": 2.68}, "structure": {"cell": {"a": 11.236}, "sites": [["Cs", "8c", 0.25, 0.25, 0.25], ["Ag", "4a", 0, 0, 0], ["Bi", "4b", 0.5, 0.5, 0.5], ["Br", "24e", 0.2472, 0, 0]], "relaxed_in": "r²SCAN+rVV10", "starting_structure": "a calculated one from the Materials Project"}, "notes_on_the_results": {"notes": ["Band gap (PBE0): 2.68 eV, indirect, from X to L. The least direct gap is 3.85 eV, at a point near k = (0.73, 0.52, 0.26). Spin–orbit coupling, which is left out, may narrow this gap. In our tests on 266 insulators with bismuth, pooled over methods from PBE and r²SCAN to hybrids and G₀W₀, it took 0.45 eV off the gap in the median, and up to 1.7. r²SCAN+rVV10's own gap is 1.60 eV, and its least direct gap is 2.68 eV. Here k is in the reciprocal axes of the conventional cell."]}, "run_times": {"this_calculation": ["PBE0 single point with band energies (10 atoms, 3×3×3 k-mesh, bands at 4 k-points): 27 s on 16 vCPUs (AMD EPYC)."]}}